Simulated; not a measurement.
{"reaction": "[Cd(H₂O)₇]²⁺ + H₃SiO₄⁻ ⇌ [Cd(H₃SiO₄)(H₂O)₅]⁺ + 2 H₂O", "what": "Binding of H₃SiO₄⁻, to give Cd(II) with 1 × silicate, at a net charge of +1", "ligand": {"name": "silicate", "as_a_neutral_molecule": "H₄SiO₄", "SMILES_without_its_movable_protons,_and_with_its_donors_numbered": "[O-:1][Si]([O-:2])([O-:3])[O-:4]"}, "about": "An equilibrium in water at 25 °C and infinite dilution, of the sort that decides what wet etches, cleans and polishes dissolve and keep in solution. A complex here has one central atom, and is given in its lowest form found, with whatever number of bound waters that has. Ions and ligands are crossed to fill series, so many of these species would really precipitate, polymerise or react further, or form too slowly to be seen, and none of that is considered.", "series": ["Binding of H₃SiO₄⁻, to give M(II) with 1 × silicate, at a net charge of +1", "Binding of L, with a charge of −1, to give Cd(II) with 1 × L, at a net charge of +1", "Binding of H₃SiO₄⁻, to give Cd(II) with n × silicate, at a net charge of +2 − n"], "method": {"solvent": "There are two models of the water, both inside a continuum. The fuller one gives each solute 12 explicit outer waters, beyond any that are bound to its centre. The other has no outer waters. The continuum has no hydrogen bonds, and hydrates small or highly charged ions too weakly, so without outer waters a reaction that neutralises charge is often too favourable by many powers of ten.", "structures": "The learned potential OrbMol-v2, with a cheap continuum and corrections from DFT, searched the number of bound waters, the donors, the protons' places, the shape and the conformation. The lowest forms were then relaxed in B3LYP-D4 by PySCF, in C-PCM water with SMD's radii, with def2-SVP on H to F, def2-TZVP on heavier atoms (less the main groups' f functions), and diffuse functions on N, chalcogens and halogens. They were ranked by their free energy in ωB97M-V, the main method, less 8 kJ/mol for each bound water, which is our estimate of its gain from outer waters. The lowest was given outer waters, as were any close second and any likely form with one or two more bound waters, which may last only among outer ones. The lowest of those was then taken, by that method and the potential's vibrations, or by DFT's own where those were in doubt. It's used in every method. The model with no outer waters uses the form from which that cluster was begun, which needn't be its own lowest. Except under its clusters, a species is described below as it is with no outer waters.", "outer_waters": "The learned potential searched about 250 arrangements of the outer waters on that form, and B3LYP-D4 relaxed the whole of the likeliest cluster in which the solute keeps its protons and ligands. Its vibrations are from one-sided differences of DFT's forces, less the potential's estimate of their anharmonic error. A solute X has the chemical potential of X(H₂O)₁₂, less that of (H₂O)₁₂ at a twelfth of the liquid's concentration. One minimum so stands for the liquid's many arrangements. Bound waters may come off as it relaxes, which leaves more than 12 outer ones, and those further ones are subtracted at water's own chemical potential. The solute's conformation isn't searched again among the waters, so it may keep an inner hydrogen bond that they would really open. A free ligand, or an ion with only water's ligands, usually has the mean of two or three independent searches. Any CCSD(T) value with outer waters is ωB97M-V's, plus what CCSD(T) changes in the reaction without them, in which each proton is for this counted as H₃O⁺ less H₂O. There is none if a species has another form among the waters.", "free_energies": "All methods share the terms for nuclear motion: a rigid rotor with B3LYP-D4's unscaled harmonic vibrations, from differences of its forces, with Grimme's free-rotor entropy for modes under about 100 cm⁻¹. Small imaginary wavenumbers, which waters' nearly free turns often give, count as real. The terms include the spin's multiplicity and the symmetry number, which for a complex and its clusters is that of its donors on the nearest ideal polyhedron, halved if it's chiral and its ligand isn't. A linear complex has the whole molecule's, if that is larger. Other forms, conformers and orbital degeneracy aren't counted. Solutes are at 1 mol/L, and water is the pure liquid.", "energies": "Final energies are single points by PySCF, in the def2-TZVPD basis with density fitting, in SMD's continuum of water at 25 °C, with SMD18's radii for Br and I and at least 2 Å for each metal. Elements past Kr have def2's scalar-relativistic core potentials, and there is no other relativity, no spin–orbit coupling and no counterpoise correction. The second continuum is C-PCM, with 1.2 times the van der Waals radii (1.32 Å for H, and at least 2.4 Å for metals) and no surface tensions. The values in a vacuum are on the same structures. There most ions with two or more negative charges don't bind their last electrons, which only the basis holds in. CCSD(T) is a composite estimate of its basis limit in a vacuum, with ωB97M-V's solvation energy added: Hartree–Fock in quadruple zeta, MP2's correlation extrapolated from triple and quadruple zeta (both by PySCF), and Psi4's DLPNO-CCSD(T) less its local MP2 in triple zeta, with its normal cut-offs, but for a tight one on pairs and looser ones on triples. The bases are jun-cc-pV(n+d)Z for H, B to F and Al to Cl, cc-pwCVnZ for the d block, and aug-cc-pwCVnZ less its highest diffuse shell for the heavier p block, with core potentials from Cu on. The d block's outer cores and the heavier p block's d shells are correlated, and other cores are frozen. On 14 small reactions of ours, the local approximation was 0.014 eV (0.6% of their mean size) from canonical CCSD(T) on average, and at most 0.04 eV (3%), and bound every complex a little too weakly.", "water": "With outer waters, a water molecule's chemical potential is the step from (H₂O)₁₂ to (H₂O)₁₃, by the means of about 16 searches of each. Without them, it's that of one molecule in the continuum, at 55.34 mol/L.", "properties": "Charges, spins and Wiberg's bond orders are of ωB97M-V's orbitals in SMD, in intrinsic atomic orbitals that are built on the free atoms' Hartree–Fock orbitals. The frontier levels are that calculation's too, where the lowest empty one is often a diffuse state, and the dipole is about the centre of mass.", "tests": "Of 464 species that were searched again with twice the starts, 13 came out over 14 kJ/mol lower with outer waters, which is 2.5 powers of ten in a constant, and 13 as much higher. The largest fall was 25 kJ/mol. Of 925 searches of outer waters on ions that had several, 1 ended over 25 kJ/mol above their middle one, or the lower of two. Such a stray is left out, but wouldn't be noticed in a complex with a ligand, which nearly always has only one. In 189 reactions with no outer waters, ωB97M-V/def2-QZVPPD was 2.9 kJ/mol from the main method on average (4.2% of their free energies' mean size). In 189 reactions with no outer waters, ωB97M-V by Psi4 was 0.9 kJ/mol from the main method on average (1.3% of their free energies' mean size).", "runs": "The runs below include those on rival forms, whose warnings needn't apply to the forms that are used."}, "results": [{"model": "with 12 outer waters", "equation": "[Cd(H₂O)₇]²⁺ + H₃SiO₄⁻ ⇌ [Cd(H₃SiO₄)(H₂O)₅]⁺ + 2 H₂O", "known_error": "Against 553 binding constants that were measured, or follow from measured constants, ωB97M-V's values with 12 outer waters were 2.5 powers of ten off on average (50% of their mean size), with a mean error of +1.8. The other methods' average misses were: PBE0-D3(BJ) 3.3, r²SCAN-D4 2.9, CCSD(T) 2.5 (on 131). Between like-charged cases that differ only in the ion or the ligand, the 2741 changes were off by 67% of their measured mean size, and 92% of the 1754 of a power of ten or more had the right sign. Within one oxidation state, the 2708 changes were off by 67% of their measured mean size, and 92% of the 1736 of a power of ten or more had the right sign. The check of ωB97M-V, whose marks were 2 powers of ten, 50% and 85%, was missed. For the 270 with a ligand that we class, like this one, as binding by one donor, the mean error was +0.3, with a standard deviation of 1.9. For the 137 with this case's charges, the mean error was +1.3, with a standard deviation of 2.0. For the 25 with this ion, the mean error was +1.1, with a standard deviation of 2.6. For the 5 with this ligand, the mean error was −0.6, with a standard deviation of 1.7.", "scatter": "Independent searches of one solute's outer waters scatter by about 6 kJ/mol, which here is a standard deviation of about 1.4 in the value.", "log₁₀ K of binding": {"ωB97M-V": 3.0, "PBE0-D3(BJ)": 5.0, "r²SCAN-D4": 3.0, "CCSD(T)": 4.5}, "agreement": "The 4 methods agree in sign, and span 2.0, or 67% of ωB97M-V's value. They share the structures and the model of the water, whose errors aren't in that spread."}, {"model": "with no outer waters", "equation": "[Cd(H₂O)₇]²⁺ + H₃SiO₄⁻ ⇌ [Cd(H₃SiO₄)(H₂O)₅]⁺ + 2 H₂O", "known_error": "Against 553 binding constants that were measured, or follow from measured constants, ωB97M-V's values with no outer waters were 9.3 powers of ten off on average (185% of their mean size), with a mean error of +9.3. The other methods' average misses were: PBE0-D3(BJ) 10.0, r²SCAN-D4 10.1, LC-ωPBE-D3(BJ) 10.4, CCSD(T) 9.1 (on 188). Between like-charged cases that differ only in the ion or the ligand, the 2741 changes were off by 121% of their measured mean size, and 93% of the 1754 of a power of ten or more had the right sign. Within one oxidation state, the 2708 changes were off by 120% of their measured mean size, and 93% of the 1736 of a power of ten or more had the right sign. The check of ωB97M-V, whose marks were 2 powers of ten, 50% and 85%, was missed. For the 270 with a ligand that we class, like this one, as binding by one donor, the mean error was +6.9, with a standard deviation of 5.1. For the 137 with this case's charges, the mean error was +7.7, with a standard deviation of 4.2. For the 25 with this ion, the mean error was +6.9, with a standard deviation of 4.5. For the 5 with this ligand, the mean error was +8.7, with a standard deviation of 4.0.", "log₁₀ K of binding": {"ωB97M-V": 9.0, "PBE0-D3(BJ)": 10.6, "r²SCAN-D4": 9.4, "LC-ωPBE-D3(BJ)": 10.4, "CCSD(T)": 10.5}, "agreement": "The 5 methods agree in sign, and span 1.6, or 18% of ωB97M-V's value. They share the structures and the model of the water, whose errors aren't in that spread.", "in_another_continuum": {"ωB97M-V in C-PCM": 15.1}}], "free_energy's_parts_kJ_per_mol": {"ωB97M-V energy in a vacuum": -862.7, "ωB97M-V SMD solvation": 804.8, "B3LYP-D4 nuclear motion, with spin and symmetry": 6.3, "total with no outer waters": -51.5, "ωB97M-V change to the model with outer waters": 34.2, "total with 12 outer waters": -17.3}, "species": [{"species": "[Cd(H₂O)₇]²⁺", "spin": "singlet", "coordination_number": 7, "shape": "capped trigonal prismatic", "bonds_to_the_centre": [{"donor": "H₂O", "B3LYP-D4_lengths_Å": [2.363, 2.377, 2.39, 2.394, 2.402, 2.414, 2.434], "ωB97M-V_bond_orders": [0.1, 0.1, 0.09, 0.09, 0.09, 0.09, 0.08]}], "ωB97M-V_charges_e": {"Cd": 1.61, "H₂O, on average": 0.06}, "most_positive_proton": {"on": "O", "ωB97M-V_charge_e": 0.429, "B3LYP-D4_bond_length_Å": 0.971}, "ωB97M-V_levels_eV": {"highest filled": -11.826, "lowest empty": 0.205}, "ωB97M-V_dipole_D": 5.0, "ωB97M-V_SMD_solvation_energy_kJ_per_mol": -905.4, "CCSD_T1_diagnostic": 0.0099, "B3LYP-D4_zero_point_energy_kJ_per_mol": 440.9, "B3LYP-D4_symmetric_stretch_of_the_bonds_to_the_centre_cm⁻¹": 290, "symmetry_number": 2, "searched": {"relaxations by the learned potential": 264, "constitutions ranked by DFT": 12, "forms that DFT began to relax": 7}, "other_forms": [{"form": "[Cd(H₂O)₆]²⁺", "spin": "singlet", "shape": "octahedral", "donors": {"H₂O": 6}, "free_energy_above_it_with_no_outer_waters_kJ_per_mol": {"ωB97M-V": -4.4, "PBE0-D3(BJ)": -9.8, "r²SCAN-D4": -1.4, "LC-ωPBE-D3(BJ)": -11.4}}, {"form": "[Cd(H₂O)₅]²⁺", "spin": "singlet", "shape": "trigonal bipyramidal", "donors": {"H₂O": 5}, "free_energy_above_it_with_no_outer_waters_kJ_per_mol": {"ωB97M-V": 10.3, "PBE0-D3(BJ)": 2.7, "r²SCAN-D4": 17.3, "LC-ωPBE-D3(BJ)": -0.6}}], "forms_compared_with_outer_waters": {"about": "Each is from its own search, and as DFT left it. Their free energies are by ωB97M-V and the learned potential's vibrations, and are unsure by about 10 kJ/mol. ", "forms": [{"form": "[Cd(H₂O)₇]²⁺", "spin": "singlet", "shape": "capped trigonal prismatic", "donors": {"H₂O": 7}, "free_energy_kJ_per_mol": 0}, {"form": "[Cd(H₂O)₆]²⁺", "spin": "singlet", "shape": "octahedral", "donors": {"H₂O": 6}, "free_energy_kJ_per_mol": 0}]}, "its_clusters_with_outer_waters": [{"hydrogen_bonds_given_to_the_outer_waters": 13, "hydrogen_bonds_taken_from_them": 3, "ωB97M-V_charge_on_them_e": 0.59, "B3LYP-D4_bonds_to_the_centre_Å": {"H₂O": [2.393, 2.398, 2.408, 2.408, 2.417, 2.456, 2.457]}, "ωB97M-V_chemical_potential_less_that_with_no_outer_waters_kJ_per_mol": -9.7}, {"hydrogen_bonds_given_to_the_outer_waters": 14, "hydrogen_bonds_taken_from_them": 4, "ωB97M-V_charge_on_them_e": 0.58, "B3LYP-D4_bonds_to_the_centre_Å": {"H₂O": [2.386, 2.4, 2.403, 2.42, 2.434, 2.437, 2.493]}, "ωB97M-V_chemical_potential_less_that_with_no_outer_waters_kJ_per_mol": -15.1}]}, {"species": "H₃SiO₄⁻", "spin": "singlet", "the_ligands'_movable_protons_are_on": {"O": 3}, "most_positive_proton": {"on": "O", "ωB97M-V_charge_e": 0.409, "B3LYP-D4_bond_length_Å": 0.968}, "ωB97M-V_most_negative_donor's_charge_e": -1.24, "ωB97M-V_levels_eV": {"highest filled": -9.673, "lowest empty": 0.75}, "ωB97M-V_dipole_D": 2.56, "ωB97M-V_SMD_solvation_energy_kJ_per_mol": -328.1, "CCSD_T1_diagnostic": 0.0133, "B3LYP-D4_zero_point_energy_kJ_per_mol": 118.1, "symmetry_number": 3, "searched": {"relaxations by the learned potential": 176, "constitutions ranked by DFT": 1, "forms that DFT began to relax": 5}, "its_clusters_with_outer_waters": [{"hydrogen_bonds_given_to_the_outer_waters": 3, "hydrogen_bonds_taken_from_them": 6, "ωB97M-V_charge_on_them_e": -0.26, "ωB97M-V_chemical_potential_less_that_with_no_outer_waters_kJ_per_mol": -28.3}, {"hydrogen_bonds_given_to_the_outer_waters": 3, "hydrogen_bonds_taken_from_them": 6, "ωB97M-V_charge_on_them_e": -0.26, "ωB97M-V_chemical_potential_less_that_with_no_outer_waters_kJ_per_mol": -24.0}, {"hydrogen_bonds_given_to_the_outer_waters": 3, "hydrogen_bonds_taken_from_them": 6, "ωB97M-V_charge_on_them_e": -0.25, "ωB97M-V_chemical_potential_less_that_with_no_outer_waters_kJ_per_mol": -29.5}]}, {"species": "[Cd(H₃SiO₄)(H₂O)₅]⁺", "spin": "singlet", "coordination_number": 6, "shape": "octahedral", "opposite_each_other": ["H₂O and H₂O", "H₂O and H₂O", "H₂O and O of H₃SiO₄"], "bonds_to_the_centre": [{"donor": "O of H₃SiO₄", "B3LYP-D4_lengths_Å": [2.198], "ωB97M-V_bond_orders": [0.17]}, {"donor": "H₂O", "B3LYP-D4_lengths_Å": [2.352, 2.364, 2.366, 2.391, 2.397], "ωB97M-V_bond_orders": [0.1, 0.1, 0.1, 0.09, 0.09]}], "ωB97M-V_charges_e": {"Cd": 1.59, "H₃SiO₄": -0.77, "H₂O, on average": 0.04}, "the_ligands'_movable_protons_are_on": {"O": 3}, "most_positive_proton": {"on": "O", "ωB97M-V_charge_e": 0.431, "B3LYP-D4_bond_length_Å": 0.971}, "ωB97M-V_levels_eV": {"highest filled": -10.576, "lowest empty": 0.272}, "ωB97M-V_dipole_D": 12.1, "ωB97M-V_SMD_solvation_energy_kJ_per_mol": -367.1, "CCSD_T1_diagnostic": 0.0112, "B3LYP-D4_zero_point_energy_kJ_per_mol": 442.2, "symmetry_number": 4, "searched": {"relaxations by the learned potential": 660, "constitutions ranked by DFT": 52, "forms that DFT began to relax": 17}, "other_forms": [{"form": "[Cd(H₃SiO₄)(H₂O)₆]⁺", "spin": "singlet", "shape": "pentagonal bipyramidal", "donors": {"O of H₃SiO₄": 1, "H₂O": 6}, "the_ligands'_movable_protons_are_on": {"O": 3}, "free_energy_above_it_with_no_outer_waters_kJ_per_mol": {"ωB97M-V": 16.1, "PBE0-D3(BJ)": 19.2, "r²SCAN-D4": 13.8, "LC-ωPBE-D3(BJ)": 21.7}}, {"form": "[Cd(H₃SiO₄)(H₂O)₄]⁺", "spin": "singlet", "shape": "trigonal bipyramidal", "donors": {"O of H₃SiO₄": 1, "H₂O": 4}, "the_ligands'_movable_protons_are_on": {"O": 3}, "free_energy_above_it_with_no_outer_waters_kJ_per_mol": {"ωB97M-V": 7.6, "PBE0-D3(BJ)": 4.7, "r²SCAN-D4": 10.9, "LC-ωPBE-D3(BJ)": 3.2}}], "B3LYP-D4_harmonic_wavenumbers_cm⁻¹": "78i 41 43 50 59 60 67 79 81 84 98 111 126 155 168 196 204 207 248 253 254 263 285 292 321 333 339 374 385 393 395 398 406 436 481 489 489 492 494 739 773 788 803 829 862 881 911 1049 1575 1576 1579 1588 1592 3442 3455 3750 3751 3753 3802 3804 3804 3806 3811 3825 3828 3830", "B3LYP-D4_atoms_Å": "Cd 0.000 0.000 0.000; O 1.093 -0.955 1.651; Si 1.544 -2.470 1.623; O 2.570 -2.677 0.324; O 2.271 -3.059 2.980; O 0.203 -3.432 1.419; O 1.193 2.041 -0.007; O 1.555 -0.935 -1.557; O -1.401 -1.928 -0.254; O -1.659 1.019 1.344; O -1.211 0.859 -1.824; H -0.991 -2.604 0.336; H 1.099 -1.399 -2.277; H -1.635 0.149 -2.334; H 0.640 2.797 -0.263; H -2.001 1.839 0.952; H 2.936 -3.556 0.144; H 0.312 -4.392 1.336; H 3.138 -2.700 3.223; H -1.311 1.282 2.212; H -0.633 1.313 -2.459; H -2.282 -1.761 0.116; H 1.920 2.035 -0.651; H 2.024 -1.637 -1.047", "forms_compared_with_outer_waters": {"about": "Each is from its own search, and as DFT left it. Their free energies are by ωB97M-V and the learned potential's vibrations, and are unsure by about 10 kJ/mol. ", "forms": [{"form": "[Cd(H₃SiO₄)(H₂O)₅]⁺", "spin": "singlet", "shape": "octahedral", "donors": {"O of H₃SiO₄": 1, "H₂O": 5}, "the_ligands'_movable_protons_are_on": {"O": 3}, "free_energy_kJ_per_mol": 0}, {"form": "[Cd(H₃SiO₄)(H₂O)₆]⁺", "spin": "singlet", "shape": "pentagonal bipyramidal", "donors": {"O of H₃SiO₄": 1, "H₂O": 6}, "the_ligands'_movable_protons_are_on": {"O": 3}, "free_energy_kJ_per_mol": 5}]}, "its_clusters_with_outer_waters": [{"hydrogen_bonds_given_to_the_outer_waters": 11, "hydrogen_bonds_taken_from_them": 6, "ωB97M-V_charge_on_them_e": 0.36, "B3LYP-D4_bonds_to_the_centre_Å": {"O of H₃SiO₄": [2.216], "H₂O": [2.351, 2.358, 2.37, 2.42, 2.421]}, "ωB97M-V_chemical_potential_less_that_with_no_outer_waters_kJ_per_mol": -23.6}], "the_first_cluster's_B3LYP-D4_atoms_Å": "Cd 0.000 0.000 0.000; O 1.116 -0.825 1.728; Si 1.788 -2.268 1.723; O 2.987 -2.295 0.575; O 2.407 -2.716 3.186; O 0.657 -3.411 1.324; O 1.321 1.939 -0.239; O 1.611 -1.046 -1.472; O -1.317 -2.031 0.004; O -1.647 1.042 1.315; O -1.056 0.718 -1.997; H -0.702 -2.688 0.410; H 1.233 -1.743 -2.070; H -1.473 -0.091 -2.382; H 0.808 2.753 -0.011; H -2.090 1.683 0.712; H 3.374 -3.177 0.334; H 0.949 -4.352 1.248; H 2.838 -2.010 3.740; H -1.177 1.601 1.996; H -0.296 0.955 -2.576; H -2.020 -1.863 0.685; H 1.491 1.991 -1.201; H 2.246 -1.507 -0.874; O 3.917 -4.776 -0.026; H 3.179 -5.312 0.351; H 3.905 -4.959 -0.977; O -0.260 2.679 2.933; H 0.608 2.216 3.018; H -0.148 3.309 2.191; O 2.612 -5.367 3.837; H 2.600 -4.390 3.683; H 3.542 -5.584 4.007; O 1.476 1.251 -2.956; H 1.964 1.383 -3.782; H 1.770 0.387 -2.587; O -3.037 -1.229 1.933; H -3.975 -1.148 1.701; H -2.659 -0.325 1.815; O 3.415 -0.677 4.640; H 4.372 -0.555 4.548; H 3.009 0.082 4.153; O -2.379 2.739 -0.712; H -3.238 3.020 -1.061; H -2.015 2.076 -1.346; O 1.790 -5.896 1.315; H 2.091 -5.871 2.262; H 1.344 -6.747 1.187; O -0.269 4.051 0.465; H -1.088 3.758 0.001; H -0.084 4.949 0.154; O 2.076 1.179 3.083; H 1.723 0.414 2.522; H 2.723 1.628 2.518; O -1.966 -1.775 -2.599; H -2.846 -2.070 -2.877; H -1.876 -2.006 -1.640; O 0.505 -2.775 -3.245; H 0.548 -3.710 -2.995; H -0.441 -2.521 -3.130"}], "run_times": ["a search by a learned potential (OrbMol-v2, with a cheap continuum), with single points by B3LYP-D4 in C-PCM water in PySCF, 3 runs (3 to 25 atoms): 18 to 315 s each on 8 vCPUs (AMD EPYC).", "relaxation of the likeliest forms by B3LYP-D4 in C-PCM water, in PySCF, 6 runs (16 to 27 atoms): 116 to 1,062 s each on 8 vCPUs (AMD EPYC, Intel Xeon).", "a search by a learned potential (OrbMol-v2, with a cheap continuum), with single points and forces by B3LYP-D4 in C-PCM water in PySCF (25 atoms): 228 s on 8 vCPUs (Intel Xeon).", "relaxation of the likeliest forms by B3LYP-D4 in C-PCM water, in PySCF, 2 runs (3 to 8 atoms): 17 to 177 s each on 4 vCPUs (AMD EPYC).", "vibrations by B3LYP-D4 in C-PCM water, in PySCF, 2 runs (3 to 8 atoms): 5 to 91 s each on 4 vCPUs (AMD EPYC).", "def2-TZVPD single points in PySCF, in four functionals in SMD water, and in ωB97M-V also in C-PCM and a vacuum, 16 runs (3 to 24 atoms): 11 to 1,156 s each on 4 vCPUs (AMD EPYC, Intel Xeon).", "vibrations by B3LYP-D4 in C-PCM water, in PySCF, 7 runs (16 to 27 atoms): 158 to 1,284 s each on 16 vCPUs (AMD EPYC, Intel Xeon).", "a search of outer waters by a learned potential (OrbMol-v2, with a cheap continuum), 9 runs (44 to 63 atoms): 538 to 1,392 s each on 32 vCPUs (AMD EPYC, Intel Xeon).", "relaxation with outer waters by B3LYP-D4 in C-PCM water, in PySCF, 7 runs (44 to 58 atoms): 348 to 903 s each on 16 vCPUs (AMD EPYC, Intel Xeon).", "def2-TZVPD single points in PySCF, in three functionals in SMD water, 4 runs (58 to 63 atoms): 701 to 947 s each on 32 vCPUs (AMD EPYC, Intel Xeon).", "def2-TZVPD single points in PySCF, in three functionals in SMD water, 5 runs (44 to 55 atoms): 546 to 1,082 s each on 16 vCPUs (AMD EPYC, Intel Xeon).", "vibrations with outer waters by B3LYP-D4 in C-PCM water, in PySCF, 10 runs (44 to 60 atoms): 1,371 to 2,785 s each on 32 vCPUs (AMD EPYC).", "a search by a learned potential (OrbMol-v2, with a cheap continuum), with single points by B3LYP-D4 in C-PCM water in PySCF (27 atoms): 353 s on 16 vCPUs (AMD EPYC).", "a search by a learned potential (OrbMol-v2, with a cheap continuum), with single points and forces by B3LYP-D4 in C-PCM water in PySCF, 2 runs (27 atoms): 527 to 584 s each on 16 vCPUs (AMD EPYC, Intel Xeon).", "def2-TZVPD single points in PySCF, in four functionals in SMD water, and in ωB97M-V also in C-PCM and a vacuum, 2 runs (27 atoms): 671 to 748 s each on 8 vCPUs (AMD EPYC, Intel Xeon).", "relaxation with outer waters by B3LYP-D4 in C-PCM water, in PySCF, 2 runs (60 to 63 atoms): 738 to 1,105 s each on 32 vCPUs (AMD EPYC, Intel Xeon)."]}